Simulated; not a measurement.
{"formula": "Y7Ni3", "space_group": "P6_3mc", "property": "magnetic ground state among collinear orders", "method": {"name": "r²SCAN", "program": "dft", "known_error": "On metals with no moment on V to Ni or in an f shell in our tests, it told rightly whether a magnet has a net moment or is an antiferromagnet in 4 of 7, gave moments to 7 of 18 that have no magnetic order, and made weak magnets' moments several times too large. Its competing phases and elements may have used any of our builds. Put on one zero, their energies agreed within 0.13 meV per atom in nine of ten, but about one magnetic run in fifty ended in another state."}, "notes": ["The moments are spins alone, and a site's is that within a sphere whose radius is about 0.4 of its atom's shortest bond.", "A label such as Y1 counts that element's sites, in the structure's order.", "The polarisation is averaged over about 0.1 eV.", "r²SCAN can give a metal moments that are too large, or that the real one lacks, and can choose the wrong order."], "caution": "Some of these results are doubtful; see the notes after them.", "structure": {"cell": {"a": 9.691, "c": 6.235}, "sites": [["Y", "2b", "1/3", "2/3", 0], ["Y", "6c", 0.1263, 0.8737, 0.1882], ["Y", "6c", 0.4592, 0.5408, 0.5233], ["Ni", "6c", 0.1898, 0.8102, 0.7747]], "relaxed_in": "r²SCAN", "starting_structure": "a calculated one from the Alexandria database"}, "values": {"magnetic_order": "ferromagnetic", "kind_of_order_is_decided_in_this_method": true, "net_moment_μB_per_formula_unit": 2.48, "magnetisation_T": 0.11, "site_moments_μB": {"Y1": 0.19, "Y2": 0.07, "Y3": 0.11, "Ni": 0.05}, "spin_polarisation_at_fermi_level_percent": 28, "list_of_orders": [{"order": "parallel spins", "energy_meV_per_magnetic_atom": 0}, {"order": "spins opposed in none of the Y1–Y1 pairs at 6.23 Å and 1/3 at 6.40 Å", "energy_meV_per_magnetic_atom": 9.6}, {"order": "spins opposed in all of the Y1–Y1 pairs at 6.23 Å (0.2 μB on only half of the Y)", "energy_meV_per_magnetic_atom": 13.2}, {"order": "spins opposed in none of the Y1–Y1 pairs at 6.23 Å and 2/3 at 6.40 Å", "energy_meV_per_magnetic_atom": 17.1}]}, "ground_state": {"method": "r²SCAN", "program": "dft", "energy_above_hull_meV_per_atom": 27}, "notes_on_the_results": {"notes": ["By their coarse meshes of k-points, the list's energies can be several meV off.", "This is the lowest state found from six collinear starts. The list's distances and energies, per magnetic atom, are from rougher runs with fewer k-points, on the structure relaxed from parallel spins. With the two compared states relaxed and with the full k-points, the best other state lies 8.5 meV per magnetic atom higher. Most of the moment lies outside the spheres of the atoms that count as magnetic, so these energies aren't couplings between those atoms' spins. The list leaves out further states, from +19.3 up. The atoms that count as magnetic here are 4/7 of the Y."]}}